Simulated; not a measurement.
{"formula": "AgNbTeO6", "space_group": "P-31c", "property": "electronic permittivity and Born charges", "method": {"name": "HSE06 perturbation theory, with the ions held, on the structure from r²SCAN", "program": "dft", "known_error": "In our tests of HSE06 on 19 crystals without moments, the electronic permittivity was typically 2% from the measured one, and at worst 35% too low."}, "notes": ["The indices and the reflectance, at normal incidence, hold well below the gap and above the vibrations, and the polarisability is by Clausius and Mossotti's relation. A single permittivity is a mean over directions, and the single index and the reflectance follow from the mean electronic permittivity. The principal indices are listed lowest first, and the birefringence is their spread.", "Tensors have x along a and y in the plane of a and b, and a Born tensor is that of the atom at its site's listed position, with a row for each direction of the field.", "The structure's stability wasn't tested in HSE06.", "The values leave out spin–orbit coupling.", "The remaining notes are on the crystal's structure and ground state.", "r²SCAN puts Cu's and Ag's filled d levels too high, so such a compound's gap is typically 0.8 to 1.5 eV too narrow, and can close."], "caution": "Some of these results are doubtful; see the notes after them.", "values": {"electronic_permittivity": 4.16, "refractive_index": 2.04, "principal_refractive_indices": [1.821, 2.141, 2.141], "birefringence": 0.32, "reflectance_below_the_gap": 0.117, "electronic_polarisability_Å3_per_formula_unit": 15.1, "electronic_permittivity_tensor": [[4.59, 0, 0], [0, 4.59, 0], [0, 0, 3.32]], "born_charges_e": [{"site": "Ag", "mean": 1.48, "tensor": [[1.42, 0.04, 0], [-0.04, 1.42, 0], [0, 0, 1.61]]}, {"site": "Nb", "mean": 6.06, "tensor": [[7.19, 0, 0], [0, 7.19, 0], [0, 0, 3.8]]}, {"site": "Te", "mean": 5.1, "tensor": [[6.27, 0, 0], [0, 6.27, 0], [0, 0, 2.75]]}, {"site": "O", "mean": -2.11, "tensor": [[-3.3, -0.75, 0.55], [-0.64, -1.66, -0.14], [0.46, -0.22, -1.36]]}]}, "structure": {"cell": {"a": 5.298, "c": 10.131}, "sites": [["Ag", "2b", 0, 0, 0], ["Nb", "2c", "1/3", "2/3", 0.25], ["Te", "2d", "2/3", "1/3", 0.25], ["O", "12i", 0.0096, 0.3876, 0.6441]], "relaxed_in": "r²SCAN", "starting_structure": "a calculated one from the Alexandria database"}, "ground_state": {"method": "r²SCAN", "program": "dft", "energy_above_hull_meV_per_atom": 37, "magnetic_order": "none"}, "notes_on_the_results": {"notes": ["Where the gap without exact exchange is narrow or closed, as it is here, HSE06's electronic permittivity can be far off."]}, "run_times": {"this_property": ["HSE06 single point (18 atoms, 48 k-points): 19 s on 16 vCPUs (AMD EPYC).", "HSE06 DFPT permittivity and Born charges with their ground state (18 atoms, 48 k-points, further k-points of its own for the field's response): 79 s on 32 vCPUs (AMD EPYC).", "Together these used 47 vCPU-minutes."]}}